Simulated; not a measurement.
{"formula": "Ir6GaAl5", "space_group": "Cmmm", "property": "Mössbauer parameters", "of": {"nucleus": "193Ir"}, "method": {"name": "r²SCAN", "program": "dft", "known_error": "These runs use's own PAW data, which differ from the ground state's."}, "notes": ["Spin–orbit coupling is left out, which can move the gradients at and beside Ir. In our tests it moved some heavy elements' by next to nothing, and Bi's in Bi₂Se₃ by over half."], "caution": "Some of these results are doubtful; see the notes after them.", "values": {"sites": {"Ir1": {"isomer_shift_mm_per_s": -0.74, "quadrupole_splitting_mm_per_s": -0.14, "Vzz_1e21_V_per_m2": -0.87, "asymmetry": 0.58, "Vzz_axis": "along b"}, "Ir2": {"isomer_shift_mm_per_s": -0.63, "quadrupole_splitting_mm_per_s": 0.14, "Vzz_1e21_V_per_m2": 0.9, "asymmetry": 0.09, "Vzz_axis": "along its bonds to Al and Ga"}}, "mean_isomer_shift_mm_per_s": -0.66}, "structure": {"cell": {"a": 4.24, "b": 12.721, "c": 5.996}, "sites": [["Ir", "4k", 0, 0, 0.251], ["Ir", "8n", 0, 0.333, 0.2506], ["Ga", "2b", 0.5, 0, 0], ["Al", "2c", 0.5, 0, 0.5], ["Al", "4i", 0, 0.1675, 0], ["Al", "4j", 0, 0.1669, 0.5]], "relaxed_in": "r²SCAN", "starting_structure": "a calculated one from the Alexandria database"}, "ground_state": {"method": "r²SCAN", "program": "dft", "energy_above_hull_meV_per_atom": 5, "magnetic_order": "none"}, "notes_on_the_results": {"notes": ["The parameters are for atoms at rest. Velocities are for the γ ray of 73 keV. The splitting has the sign of eQVzz, for the ground level's tabulated quadrupole moment Q of +751 mb (Stone, IAEA, INDC(NDS)-0833, 2021). A site's number counts its element's sites in the structure's order.", "At Ir2, a coarser mesh of k-points changes the quadrupole splitting by 0.02 mm/s.", "By Löwdin's projections in the DFT code, Ir1's d orbitals hold 8.19 electrons, and dxy + dx²−y² − (dxz + dyz)/2 − dz² is 0.00, with z along the axis of Vzz; Ir2's d orbitals hold 8.20 electrons, and dxy + dx²−y² − (dxz + dyz)/2 − dz² is +0.01, with z along the axis of Vzz. These counts move charge from anions to cations, so they compare only between sites with like neighbours, and to about 0.03 electron. A positive imbalance makes Vzz more positive, but uneven p orbitals, which aren't counted, often outweigh it.", "The isomer shift is against Ir metal, from the density at the nucleus by a straight line that is fitted to the measured shifts of 7 sites. So few sites make the known error itself unsure, and five of them are complex ions, which we calculated in salts of our own choice.", "The remaining notes are on the crystal's structure and ground state.", "The crystal's relaxation began in space group P2/m with 12 atoms in the primitive cell, and ended within 0.03 Å of the higher symmetry of space group Cmmm."]}, "run_times": {"this_property": ["r²SCAN single point with electric field gradients (12 atoms, 1,200 k-points): 2.5 min on 4 vCPUs (Intel Xeon).", "r²SCAN single point with electric field gradients on a coarser k-mesh as a check (12 atoms, 540 k-points): 45 s on 4 vCPUs (Intel Xeon).", "r²SCAN single point (12 atoms, 540 k-points): 15 s on 16 vCPUs (AMD EPYC).", "Together these used 17 vCPU-minutes."]}}